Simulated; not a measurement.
{"property": "core-level binding energies and their shifts (XPS)", "surface": "bare Co(0001)", "species": "CF3COOH (trifluoroacetic acid), adsorbed whole. 1 of its C is bonded to 1 Co of the surface; 1 of its O is bonded to 3 Co of the surface; 1 of its O is bonded to 1 Co of the surface.", "structure_from": "r²SCAN+rVV10 in our DFT code relaxed it, after a search with a learned potential. It's the lowest structure found in which the adsorbate stays whole, and its reactions, which may lead lower, weren't searched for. In that functional it lies at -1.00 eV from the clean slab and the free adsorbate.", "series": ["Core levels after adsorption of the carboxylic acids, RCOOH, on bare Co(0001), changing the group R", "Core levels after adsorption of CF3COOH on the close-packed faces of bare metals, changing the metal", "Core levels after adsorption of CF3COOH on the metals, nitrides and oxides that meet in selective deposition, changing the surface"], "slab": "The slab was cut from the bulk crystal, with 4 atomic layers. The lowest 2 are held at the bulk's places. Here its cell has 64 Co, 2 O, 2 C, 3 F and H in all, on 0.84 nm², which makes 1.19 of the added species per nm².", "definition": "A binding energy is the energy that takes one electron out of that atom's core shell, with the other electrons relaxed and the nuclei held, as in the main line of an X-ray photoelectron spectrum (XPS). It counts from the Fermi level. For a shift from a gas, the clean face's work function is added. A shift is this line less the other, so that a positive one is a higher binding energy. Its initial-state part is the change in the depth of the shell's Kohn–Sham level without a hole, and its final-state part is the rest, which is negative where the hole is better screened. Satellites, multiplets and vibrations are left out.", "method": "Plane-wave PAW DFT in VASP 6.6.1, in r²SCAN, RPBE and PBEsol, all on that one structure, with a cutoff of 450 eV, real-space projectors, Gaussian smearing of 0.15 eV, a shifted 3×3 mesh, and the Coulomb kernel cut off across the vacuum. The PAW files are Co, O, C, F and H. Each energy is the difference of two self-consistent total energies, with and without the hole (ΔSCF). The hole is spherical and has no spin, and the rest of the core is frozen. The runs are spin-polarised, with a free moment. The electron goes to the Fermi level. Our own classical correction, for a charge and its mirror image with the calculated dipole, takes out the repulsion of the hole's periodic images. Charges are Bader's, from critic2, and count the hole's own. They're only a rough guide to a shift, since a hole makes its atom's basin swell, and the border between two atoms of one element moves easily. So a species' gain of Bader electrons overstates what the hole draws from the slab, most of all where its atom is bonded to the surface. A bond here is a distance within about 0.4 Å of the sum of two covalent radii.", "scale": "The calculation gives only differences, so each functional is made to match one measured line of each element, which no shift depends on: O 1s at 539.9 eV in H2O gas (as given by Ozaki et al., 2016); C 1s at 290.84 eV in CH4 gas (as given by Wang and Chong, 2025); F 1s at 694.31 eV in HF gas (as given by Beach, 1985); Co 2p3/2 at 778.06 eV from the Fermi level in CoTe₂ (as given by Shelke et al., 2025).", "known_errors": "Our lab check was on faces of metals, clean and with atoms or small molecules. r²SCAN missed 19 measured shifts of the substrate's own top atoms by 0.07 eV on average, or 20% of their mean size (RPBE by 0.06 eV and PBEsol by 0.06 eV), and by 0.1 at most, and had the right sign in 15 of the 15 of 0.2 eV or more. It missed 34 binding energies by 0.20 eV on average, or 0.05% (RPBE by 0.26 eV and PBEsol by 0.27 eV), and by 0.7 at most. In a change of those from one species or surface to another it missed by 0.29 eV, or 23% of the changes' mean size. That met our own marks. It had no case like this one, with such a species on this sort of substrate, so these values' errors may be larger. The scale of Co is set in a metallic crystal, and carries over to other materials less well. On such scales r²SCAN's binding energies of gases were off from measurements by -0.1 to +0.1 eV for Sn, -1.2 to -0.3 eV for Ti, -1.1 to -0.3 eV for Cr, +0.3 to +0.4 eV for Fe and +0.2 to +0.9 eV for Co (at most 0.3%), and no other element was tested. A distance between such a line and another element's has that error too, and shifts between like compounds should be surer. On the molecules by which we chose the PAW files, r²SCAN's shifts differed on average from those of all-electron PySCF, whose whole core relaxes, by 0.03 eV for O (2%; 8 molecules; 0.05 eV in the final-state part alone), 0.05 eV for C (1%; 10 molecules; 0.03 eV in the final-state part alone), 0.03 eV for F (3%; 8 molecules; 0.01 eV in the final-state part alone) and 0.04 eV for Co (5%; 2 molecules; 0.17 eV in the final-state part alone). In tests on Al, Cu or Ru, a line moved by 0.02 eV on average and 0.07 at most with the holes twice as far apart, at the same coverage (6 holes, in PBEsol); by 0.01 eV on average and 0.02 at most with a finer k-mesh (6 holes, in PBEsol); by 0.04 eV on average and 0.14 at most with a cutoff of 600 eV and exact projectors (6 holes, in r²SCAN). At the top of a tall species the holes' distance moved one by 0.11 eV. No thicker slab of a metal was tested. No shift of a surface species from a free molecule was checked against measurements, and such a one also has the error of the face's vacuum level. The lines are for this coverage, and include the field of the species in the other cells. In three PBEsol tests outside metals, a quarter of the coverage moved a line by 0.14 to 0.37 eV, or 14 to 27% of the species' change to the vacuum level. A line also depends on its structure: bonds 0.02 Å shorter moved one molecule's Hf 4f by 0.22 eV.", "substrate": {"about": "Its own lines are of a hole in a supercell of 36 atoms of the bulk crystal, at the slab's calculated lattice. The scales' crystals have lattices of their own, so even a pure metal's line can differ a little from the one that sets its scale.", "binding_energy_eV": {"Co 2p3/2": {"r²SCAN": 778.42, "RPBE": 778.29, "PBEsol": 778.35}}, "clean_face's_work_function_eV": {"r²SCAN": 5.01, "RPBE": 4.78, "PBEsol": 5.1}, "work_function_with_the_species_in_r²SCAN_eV": 4.91}, "lines": [{"line": "O 1s", "atom": "O1", "which_is": "O in CF3COOH, bonded to C, and to 3 Co of the surface", "atoms_like_it_with_itself": 1, "bond_lengths_ang": {"C": [1.38], "surface Co": [1.99, 2.08, 2.23]}, "height_over_the_clean_face's_outermost_heavy_atom_ang": 1.5, "binding_energy_eV": {"r²SCAN": 531.08, "RPBE": 531.13, "PBEsol": 531.32}, "shifts": [{"from": "free CF3COOH's O bonded to C", "eV": {"PBEsol": -3.06}, "initial-state_part_in_r²SCAN_eV": 0.93, "final-state_part_in_r²SCAN_eV": -4.3}], "in_r²SCAN": {"bader_charge_without_and_with_the_hole_e": [-1.12, -0.74], "species'_gain_of_bader_electrons_with_the_hole": 0.67, "moment_without_and_with_the_hole_muB": [0.12, 0.04], "correction_for_the_hole's_images_already_included_eV": -0.01}}, {"line": "C 1s", "atom": "C2", "which_is": "C in CF3COOH, bonded to 2 O and C, and to Co of the surface", "atoms_like_it_with_itself": 1, "bond_lengths_ang": {"O": [1.38, 1.43], "C": [1.52], "surface Co": [1.92]}, "height_over_the_clean_face's_outermost_heavy_atom_ang": 1.9, "binding_energy_eV": {"r²SCAN": 286.34, "RPBE": 286.43, "PBEsol": 286.59}, "shifts": [{"from": "free CF3COOH's C bonded to 2 O and C", "eV": {"r²SCAN": -5.05, "RPBE": -4.81, "PBEsol": -4.55}, "initial-state_part_in_r²SCAN_eV": -0.67, "final-state_part_in_r²SCAN_eV": -4.38}], "in_r²SCAN": {"bader_charge_without_and_with_the_hole_e": [0.94, 0.03], "species'_gain_of_bader_electrons_with_the_hole": 0.77, "correction_for_the_hole's_images_already_included_eV": -0.02}}, {"line": "F 1s", "atom": "F3", "which_is": "F in CF3COOH, bonded to C", "atoms_like_it_with_itself": 3, "bond_lengths_ang": {"C": [1.34]}, "height_over_the_clean_face's_outermost_heavy_atom_ang": 3.2, "binding_energy_eV": {"r²SCAN": 687.51, "RPBE": 687.51, "PBEsol": 687.49}, "shifts": [{"from": "free CF3COOH's F bonded to C", "eV": {"r²SCAN": -2.05, "RPBE": -2.07, "PBEsol": -1.94}, "initial-state_part_in_r²SCAN_eV": 0.0, "final-state_part_in_r²SCAN_eV": -2.05}], "in_r²SCAN": {"bader_charge_without_and_with_the_hole_e": [-0.67, 0.04], "species'_gain_of_bader_electrons_with_the_hole": 0.45, "range_of_the_like_atoms'_initial-state_shifts_from_this_one_eV": [-0.03, 0.11], "correction_for_the_hole's_images_already_included_eV": -0.18}}, {"line": "O 1s", "atom": "O4", "which_is": "O in CF3COOH, bonded to H and C, and to Co of the surface", "atoms_like_it_with_itself": 1, "bond_lengths_ang": {"H": [0.97], "C": [1.43], "surface Co": [2.18]}, "height_over_the_clean_face's_outermost_heavy_atom_ang": 2.2, "binding_energy_eV": {"r²SCAN": 533.03, "RPBE": 533.04, "PBEsol": 533.11}, "shifts": [{"from": "free CF3COOH's O bonded to H and C", "eV": {"r²SCAN": -3.32, "RPBE": -3.35, "PBEsol": -3.1}, "initial-state_part_in_r²SCAN_eV": -0.15, "final-state_part_in_r²SCAN_eV": -3.17}], "in_r²SCAN": {"bader_charge_without_and_with_the_hole_e": [-1.19, -0.76], "species'_gain_of_bader_electrons_with_the_hole": 0.58, "correction_for_the_hole's_images_already_included_eV": -0.02}}, {"line": "C 1s", "atom": "C5", "which_is": "C in CF3COOH, bonded to 3 F and C", "atoms_like_it_with_itself": 1, "bond_lengths_ang": {"F": [1.34, 1.34, 1.35], "C": [1.52]}, "height_over_the_clean_face's_outermost_heavy_atom_ang": 3.1, "binding_energy_eV": {"r²SCAN": 291.42, "RPBE": 291.27, "PBEsol": 291.31}, "shifts": [{"from": "free CF3COOH's C bonded to 3 F and C", "eV": {"r²SCAN": -2.7, "RPBE": -2.67, "PBEsol": -2.5}, "initial-state_part_in_r²SCAN_eV": -0.16, "final-state_part_in_r²SCAN_eV": -2.54}], "in_r²SCAN": {"bader_charge_without_and_with_the_hole_e": [1.85, 0.84], "species'_gain_of_bader_electrons_with_the_hole": 0.61, "correction_for_the_hole's_images_already_included_eV": -0.11}}, {"line": "Co 2p3/2", "atom": "Co6", "which_is": "surface Co bonded to 9 Co, and to C and O of the species", "atoms_like_it_with_itself": 1, "bond_lengths_ang": {"Co": "2.39 to 2.62", "species C": [1.92], "species O": [2.23]}, "height_over_the_clean_face's_outermost_heavy_atom_ang": 0.0, "doubt": "The atom has a moment, so its measured line is split by the hole's spin, and this is only about the mean of those parts.", "binding_energy_eV": {"r²SCAN": 778.45, "RPBE": 778.3, "PBEsol": 778.34}, "shifts": [{"from": "the substrate's own line", "eV": {"r²SCAN": 0.03, "RPBE": 0.01, "PBEsol": -0.01}, "initial-state_part_in_r²SCAN_eV": -0.07, "final-state_part_in_r²SCAN_eV": 0.1}], "in_r²SCAN": {"bader_charge_without_and_with_the_hole_e": [0.09, -0.03], "moment_without_and_with_the_hole_muB": [1.52, 0.31], "correction_for_the_hole's_images_already_included_eV": 0.0}}, {"line": "Co 2p3/2", "atom": "Co7", "which_is": "surface Co bonded to 9 Co, and to O of the species", "atoms_like_it_with_itself": 3, "bond_lengths_ang": {"Co": "2.44 to 2.54", "species O": [2.08]}, "height_over_the_clean_face's_outermost_heavy_atom_ang": 0.1, "doubt": "The atom has a moment, so its measured line is split by the hole's spin, and this is only about the mean of those parts.", "binding_energy_eV": {"r²SCAN": 778.27, "RPBE": 778.08, "PBEsol": 778.13}, "shifts": [{"from": "the substrate's own line", "eV": {"r²SCAN": -0.15, "RPBE": -0.21, "PBEsol": -0.22}, "initial-state_part_in_r²SCAN_eV": -0.15, "final-state_part_in_r²SCAN_eV": 0.0}], "in_r²SCAN": {"bader_charge_without_and_with_the_hole_e": [0.19, 0.05], "moment_without_and_with_the_hole_muB": [1.93, 0.57], "range_of_the_like_atoms'_initial-state_shifts_from_this_one_eV": [-0.05, 0.04], "correction_for_the_hole's_images_already_included_eV": -0.01}}], "agreement_of_the_functionals": {"shifts_whose_sign_they_agree_on": 6, "shifts_whose_sign_they_disagree_on": 0, "other_shifts_within_0.1_eV_of_zero_in_one_or_more": 1, "their_mean_span": "0.21 eV, or 9% of the shifts' mean size"}, "clean_face's_top_atoms'_binding_energies_in_r²SCAN_eV": ["Co bonded to 9 Co, 0.0 Å deep: 778.28", "Co bonded to 12 Co, 1.9 Å deep: 778.47"], "structure": {"about": "In Å, with z along the outward normal. The atoms with lines are numbered, and the rest of the species and the slab's nearest atoms follow.", "cell_ang": [[9.853, 0.0, 0.0], [-4.927, 8.533, 0.0], [0.0, 0.0, 21.0]], "atoms": ["O1 0.00 0.00 0.00", "C2 0.25 1.31 0.33", "F3 -0.48 3.09 1.71", "O4 1.63 1.53 0.64", "C5 -0.59 1.77 1.51", "Co6 -0.16 1.63 -1.52", "Co7 -1.38 -0.59 -1.44", "F -0.19 1.16 2.65", "F -1.89 1.48 1.34", "H 1.93 0.85 1.27", "Co 1.14 -0.64 -1.50", "Co 2.36 1.55 -1.42", "Co 1.11 2.26 -3.44", "Co -1.36 3.70 -1.56", "Co -1.37 2.27 -3.49", "Co 1.09 3.72 -1.56", "Co -0.13 0.14 -3.45", "Co -2.59 -2.71 -1.56", "Co -3.82 -0.58 -1.56", "Co -1.36 -1.98 -3.46", "Co -2.58 0.13 -3.45", "Co -2.62 1.57 -1.56", "Co -0.13 -2.76 -1.57", "Co -0.14 4.41 -3.49", "Co 2.32 0.15 -3.44", "Co -3.83 -2.00 -3.48", "Co 1.10 -1.99 -3.48", "Co 3.59 -0.59 -1.57"]}, "run_times": ["the ground state of a slab in VASP, in PBEsol and then RPBE and then r²SCAN (72 atoms): 5,209 s on 16 vCPUs (Intel Xeon).", "a core hole of a slab in VASP, in PBEsol and then RPBE and then r²SCAN, 7 runs (72 atoms): 3,568 to 9,711 s each on 16 vCPUs (AMD EPYC, Intel Xeon)."]}